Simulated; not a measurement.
{"formula": "SnTe", "space_group": "Fm-3m", "property": "relaxed structure and ground state", "method": {"name": "optB86b-vdW", "program": "VASP 6.6.1", "in_general": "The crystal is relaxed with density functional theory in VASP, a plane-wave PAW code, using optB86b-vdW, a nonlocal van der Waals functional, with spin. DFT starts from a learned potential's guess (PET-MAD or PET-OMat) where that lies near the starting structure, and from the starting structure too where the guess goes far. A few collinear magnetic orders are tried wherever a moment survives, and the relaxation keeps the starting symmetry unless such an order lowers it. All this is at 0 K, for perfectly ordered crystals, without zero-point energy, spin–orbit coupling or a Hubbard U. VASP gives the energies, forces and stresses, and our own optimiser moves the atoms and the cell, with the stress corrected for the finite cutoff."}, "structure": {"cell": {"a": 6.358}, "sites": [["Sn", "4a", 0, 0, 0], ["Te", "4b", 0.5, 0.5, 0.5]], "relaxed_in": "optB86b-vdW", "starting_structure": "a measured one from the Crystallography Open Database", "before_relaxation": {"space_group": "Fm-3m", "cell": {"a": 6.32}, "sites": [["Sn", "4a", 0, 0, 0], ["Te", "4b", 0.5, 0.5, 0.5]]}}, "values": {"volume_Å3_per_atom": 32.12, "density_g_per_cm3": 6.37, "formation_energy_eV_per_atom": -0.3, "band_gap_eV": 0.0, "magnetic_order": "none"}, "measured": ["Measured at an unlisted temperature: a = 6.320 Å (Russian Journal of Inorganic Chemistry 31, 729, 1986; COD 4031692). The relaxed volume is 1.8% larger."], "notes_on_the_results": {"notes": ["Relaxed SnTe: space group Fm-3m, 2 atoms in the primitive cell, 32.12 Å³ per atom, 6.37 g/cm³", "Neighbours: Sn has 6 Te at 3.18 Å [SnTe₆ octahedron]. Te has 6 Sn at 3.18 Å.", "Formation energy: −0.300 eV per atom, from white Sn (space group I4_1/amd; optB86b-vdW puts this form 23 meV per atom lower than grey Sn) and trigonal Te (space group P3_121).", "Magnetism: no moments survive from a start with parallel spins.", "Band gap (optB86b-vdW): none, or under 0.05 eV, as the valence and conduction bands touch or nearly do. They are at most 0.02 eV apart, and the search goes no further. The density of states at the Fermi level, averaged over about 0.1 eV, is under 0.02 per eV per atom."]}, "run_times": {"this_calculation": ["VASP, optB86b-vdW single point, 2 runs (2 atoms): 13 s (4×4×4 k-mesh, spin-polarised, light settings) and 15 s (7×7×7 k-mesh) on 16 vCPUs.", "The learned potential PET-OMat, finite-difference Hessian to precondition DFT's relaxation (2 atoms): 8 s on 4 vCPUs (AMD EPYC).", "VASP, optB86b-vdW relaxation (2 atoms, 9×9×9 k-mesh, 3 steps): 48 s on 16 vCPUs (AMD EPYC).", "VASP, optB86b-vdW single point with band energies (2 atoms, 7×7×7 k-mesh, bands at 259 k-points): 33 s on 16 vCPUs (Intel Xeon).", "Together these used 30 vCPU-minutes."]}}